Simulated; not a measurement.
{"material": "amorphous SiO₂/largely crystalline HfO₂ with an oxide layer of 75% Mo and 25% Sc", "family": "dipole layers between amorphous silica and largely crystalline hafnia", "design": {"dopant": "Sc", "codopant": "Mo", "share": 75}, "added_cations_1e14_per_cm2": {"Mo": 5.44, "Sc": 1.81}, "method": "Learned potentials made this structure. NEP89 quenched the two films, and PET-MAD relaxed them, and then, with every mass set to 25 u, melted the middle of the stack at 5000 K, held it at 3200 K for 4.5 ps, cooled it to 1400 K in 9 ps and then to 100 K, and relaxed it. r²SCAN at 500 eV (PAW, Γ point, dipole correction) then relaxed it for up to 12 steps, towards 0.12 eV/Å. Atoms tagged 0 stayed where the potentials put them, and those tagged 2 moved as one body. The undoped stacks' and crystalline oxides' values were calculated beforehand in the DFT code, with the same PAW files. A threshold shift is the vacuum step of a blank, which is the same stack with a layer of HfO₂, less this stack's.", "check_against_measurements": "This method missed its check: for six elements, differences between mean shifts were 0.32 V off, where 0.25 was allowed and predicting no change gives 0.44. That supports a large change's direction, and not its size. The other quantities are unchecked. No measured shift was compared for Mo. Measured with Sc alone, in other stacks: −0.05 V for a whole film of its oxide, with fixed charge taken out (Adachi et al., ECS Transactions 11(4), 157, 2007).", "limits": "There is no silicon channel, gate metal or fixed charge, and the layer was put at the interface by hand. The potentials have no explicit long-range electrostatics. PET-MAD's energies favour large dipoles more than r²SCAN's do, so it probably exaggerates differences between layers. The slab's free faces can set its gap. The melt's height is fixed by an assumed volume for each oxide, which the added thickness mostly repeats.", "note": "This is one small glass. Its step scatters from glass to glass by 0.6 to 1.2 V, depending on the layer, so only the mean of many is a prediction. A state's shares are as the DFT code divides it among the atoms, and another division would give other shares.", "zero_of_the_shifts": "The blank only adds HfO₂ to HfO₂, which should shift nothing, yet its vacuum step lies 0.26 ± 0.05 V from that of the stack with no layer, for an unknown cause. So the zero of these shifts is unsure by about that much, and those from the blank were mostly more negative than the measured ones. This layer's mean shift is negative from the blank and positive from the stack with no layer, so the calculation doesn't show which way it moves a threshold.", "threshold_shift_of_all_cells_V": {"mean": -0.142, "standard_error": 0.07, "cells": 127, "mean_from_the_stack_with_no_layer": 0.121}, "r2SCAN": {"vacuum_step_hafnia_less_silica_eV": -1.842, "slab_gap_eV": 2.408, "highest_filled_state_shares": {"Si": 0.02, "O": 0.95, "Hf": 0.01, "Mo": 0.01, "Sc": 0.02}, "lowest_empty_state_shares": {"Si": 0.01, "O": 0.38, "Hf": 0.02, "Mo": 0.58, "Sc": 0.01}, "threshold_shift_V": 0.009, "largest_force_left_eV_per_angstrom": 0.084, "dopants": {"Mo": {"effective_coordination_number": 4.12, "oxygen_bond_angstrom": 1.803, "share_of_its_oxygens_on_Si": 0.17, "share_of_its_oxygens_on_Hf": 0.38}, "Sc": {"effective_coordination_number": 5.49, "oxygen_bond_angstrom": 2.099, "share_of_its_oxygens_on_Si": 0.0, "share_of_its_oxygens_on_Hf": 0.73}}, "Si_O_Si_bridges": 46, "oxygens_on_one_Si": 4, "O_O_bonds": 0}, "structure_from_the_learned_potentials": {"cell_angstrom": [10.5, 10.5, 31.0], "elements": "Si O O O O Si O Si O O O O O O O O Si O O O O Si Si O Si Si Si Si O O O O O O O O O Si O O O Si Si O O O Si O Si Si Si Si O O Si O O O O O O O Si Si O O Si Si O Si O O Hf O O O Hf O O Hf O Hf Hf Hf O O O Hf Hf Hf O O O O O O O O O O O Hf O Hf Hf O O O Hf Hf O Hf O Hf O O O O O Hf Hf O O O O O Hf O O O O Hf Hf O Hf O O O O O O O Hf Hf Mo Mo O O O O O O Mo O O O Sc O O O O O Mo Mo Sc O Mo O O O O O O", "tags": "11111001100110100000000001110111011111111100100110011011011010110000000121211111112121121212121212212222112111111121222221222111221221112222122211111111111111111111111111111", "positions_angstrom": [[1.559, 9.563, 11.697], [6.081, 3.902, 11.649], [8.044, 9.711, 13.131], [1.945, 7.965, 11.671], [4.101, 0.352, 10.524], [8.188, 0.898, 7.119], [1.486, 5.811, 5.47], [3.641, 1.101, 11.877], [10.421, 6.399, 12.101], [5.612, 6.841, 7.467], [10.018, 4.666, 8.73], [8.36, 3.405, 10.468], [9.348, 2.645, 14.567], [2.063, 1.444, 8.09], [8.782, 8.972, 10.62], [3.98, 1.221, 6.142], [5.26, 0.381, 6.712], [0.76, 6.857, 7.786], [5.217, 0.581, 8.313], [10.128, 4.132, 6.223], [8.543, 2.496, 7.446], [6.962, 6.324, 8.266], [1.515, 7.2, 6.38], [6.756, 0.891, 6.307], [4.861, 9.972, 9.421], [1.436, 6.402, 11.565], [9.404, 2.196, 10.826], [8.182, 3.738, 14.364], [9.312, 0.175, 6.145], [2.806, 2.531, 11.757], [7.931, 5.932, 11.332], [2.328, 5.281, 12.345], [3.102, 7.544, 6.593], [0.065, 9.755, 12.302], [5.012, 1.576, 12.647], [2.658, 10.454, 12.542], [6.242, 9.399, 10.05], [0.199, 2.367, 13.683], [1.531, 10.258, 10.229], [10.377, 1.73, 9.59], [6.496, 5.288, 9.455], [5.51, 3.108, 12.953], [1.259, 4.335, 6.184], [4.125, 8.691, 8.728], [1.516, 5.865, 10.041], [7.865, 5.227, 7.4], [2.407, 1.551, 6.46], [8.398, 7.26, 13.614], [8.91, 6.167, 12.593], [0.943, 5.465, 8.607], [9.067, 4.085, 7.479], [7.716, 9.151, 9.424], [6.741, 3.104, 14.026], [0.387, 9.993, 8.009], [8.998, 9.955, 11.888], [0.587, 0.907, 14.322], [1.448, 0.438, 5.764], [8.56, 0.92, 11.318], [4.174, 3.868, 13.514], [7.754, 7.709, 8.698], [10.366, 2.52, 12.104], [8.077, 10.421, 8.464], [7.232, 4.597, 10.732], [2.679, 3.78, 12.856], [0.643, 8.482, 5.827], [5.111, 9.277, 6.388], [0.287, 9.986, 6.386], [4.492, 8.036, 7.271], [2.027, 2.975, 5.726], [0.948, 0.635, 9.011], [1.867, 4.512, 7.687], [1.498, 3.327, 13.902], [8.442, 9.706, 23.991], [7.391, 5.812, 18.083], [4.562, 9.699, 25.477], [3.679, 9.895, 18.204], [10.056, 0.944, 21.376], [8.788, 7.743, 19.841], [2.705, 4.346, 17.228], [9.775, 8.146, 17.929], [6.055, 0.868, 19.553], [4.826, 7.948, 21.371], [0.608, 0.944, 25.088], [2.305, 6.108, 20.043], [7.327, 0.957, 23.708], [8.711, 6.172, 21.829], [2.303, 0.922, 16.501], [5.859, 0.952, 25.102], [7.39, 6.263, 20.151], [3.2, 6.19, 23.997], [3.475, 9.743, 21.858], [1.753, 9.692, 25.516], [5.886, 4.195, 19.524], [4.562, 6.194, 25.479], [0.752, 6.339, 21.333], [1.754, 6.189, 25.516], [0.68, 2.721, 21.74], [7.007, 6.206, 25.53], [1.757, 2.691, 25.515], [0.95, 4.349, 19.795], [4.612, 4.449, 23.514], [0.61, 7.942, 25.092], [4.608, 0.947, 23.516], [0.609, 4.442, 25.091], [7.456, 2.692, 20.128], [0.608, 8.614, 19.503], [4.565, 2.701, 25.471], [10.278, 3.85, 17.204], [4.802, 4.374, 21.419], [10.14, 8.068, 21.368], [8.6, 10.351, 15.554], [2.199, 9.792, 20.156], [5.965, 6.066, 21.555], [10.069, 4.505, 21.358], [9.855, 0.956, 23.504], [3.486, 1.044, 20.025], [9.859, 7.951, 23.509], [4.612, 7.942, 23.519], [9.812, 9.706, 25.462], [5.858, 4.452, 25.104], [8.445, 6.205, 23.997], [0.812, 9.751, 21.708], [7.33, 7.954, 23.711], [7.008, 2.703, 25.524], [7.004, 9.703, 25.521], [8.752, 9.66, 21.782], [2.078, 2.678, 20.326], [3.428, 2.724, 21.908], [2.081, 0.942, 23.7], [9.813, 6.2, 25.47], [8.689, 2.784, 21.812], [8.443, 2.706, 23.993], [3.198, 9.693, 23.998], [3.201, 7.966, 20.127], [4.877, 0.88, 21.486], [0.971, 1.018, 19.841], [9.856, 4.454, 23.508], [2.085, 7.941, 23.707], [7.33, 4.459, 23.713], [2.081, 4.442, 23.702], [7.822, 2.887, 17.958], [9.815, 2.702, 25.464], [5.861, 7.949, 25.106], [3.198, 2.694, 23.993], [4.751, 0.776, 18.149], [7.99, 8.742, 14.802], [8.36, 9.574, 18.189], [6.222, 7.922, 19.868], [5.98, 9.718, 21.582], [8.579, 1.028, 19.954], [8.832, 7.819, 16.129], [1.674, 6.601, 18.133], [4.543, 4.507, 17.991], [6.359, 8.635, 15.168], [8.618, 4.437, 19.85], [4.147, 2.428, 17.969], [8.137, 0.753, 17.218], [3.484, 6.085, 21.822], [8.814, 4.704, 13.282], [0.611, 9.196, 16.684], [3.393, 4.307, 19.92], [4.296, 6.166, 18.382], [0.739, 0.401, 16.125], [1.094, 5.219, 17.087], [7.486, 9.59, 20.108], [6.004, 0.574, 16.933], [8.515, 4.558, 17.509], [9.806, 6.035, 17.824], [10.173, 1.291, 17.189], [6.003, 2.637, 21.563], [5.466, 4.461, 16.59], [0.985, 5.815, 15.522], [8.048, 4.584, 15.763]]}, "structure_after_r2SCAN": {"cell_angstrom": [10.5, 10.5, 31.0], "elements": "Si O O O O Si O Si O O O O O O O O Si O O O O Si Si O Si Si Si Si O O O O O O O O O Si O O O Si Si O O O Si O Si Si Si Si O O Si O O O O O O O Si Si O O Si Si O Si O O Hf O O O Hf O O Hf O Hf Hf Hf O O O Hf Hf Hf O O O O O O O O O O O Hf O Hf Hf O O O Hf Hf O Hf O Hf O O O O O Hf Hf O O O O O Hf O O O O Hf Hf O Hf O O O O O O O Hf Hf Mo Mo O O O O O O Mo O O O Sc O O O O O Mo Mo Sc O Mo O O O O O O", "tags": "11111001100110100000000001110111011111111100100110011011011010110000000121211111112121121212121212212222112111111121222221222111221221112222122211111111111111111111111111111", "positions_angstrom": [[1.601, 9.567, 11.688], [6.173, 3.89, 11.7], [8.131, 9.71, 13.208], [1.986, 7.965, 11.655], [4.136, 0.355, 10.543], [8.188, 0.898, 7.119], [1.486, 5.811, 5.47], [3.702, 1.102, 11.9], [10.517, 6.346, 12.171], [5.612, 6.841, 7.467], [10.018, 4.666, 8.73], [8.455, 3.431, 10.545], [9.456, 2.659, 14.642], [2.063, 1.444, 8.09], [8.774, 8.998, 10.645], [3.98, 1.221, 6.142], [5.26, 0.381, 6.712], [0.76, 6.857, 7.786], [5.217, 0.581, 8.313], [10.128, 4.132, 6.223], [8.543, 2.496, 7.446], [6.962, 6.324, 8.266], [1.515, 7.2, 6.38], [6.756, 0.891, 6.307], [4.861, 9.972, 9.421], [1.505, 6.392, 11.568], [9.468, 2.199, 10.896], [8.259, 3.721, 14.461], [9.312, 0.175, 6.145], [2.89, 2.541, 11.78], [8.005, 5.933, 11.424], [2.434, 5.285, 12.331], [3.102, 7.544, 6.593], [0.11, 9.76, 12.302], [5.077, 1.563, 12.684], [2.696, 10.461, 12.541], [6.242, 9.394, 10.046], [0.305, 2.363, 13.756], [1.566, 10.252, 10.214], [10.399, 1.726, 9.63], [6.577, 5.307, 9.506], [5.597, 3.091, 12.996], [1.259, 4.335, 6.184], [4.125, 8.691, 8.728], [1.524, 5.849, 10.044], [7.865, 5.227, 7.4], [2.407, 1.551, 6.46], [8.55, 7.277, 13.69], [9.005, 6.153, 12.67], [0.943, 5.465, 8.607], [9.067, 4.085, 7.479], [7.719, 9.153, 9.43], [6.822, 3.084, 14.089], [0.387, 9.993, 8.009], [9.034, 9.963, 11.922], [0.701, 0.927, 14.455], [1.448, 0.438, 5.764], [8.6, 0.94, 11.391], [4.265, 3.865, 13.543], [7.754, 7.709, 8.698], [10.45, 2.484, 12.176], [8.077, 10.421, 8.464], [7.313, 4.612, 10.786], [2.774, 3.791, 12.872], [0.643, 8.482, 5.827], [5.111, 9.277, 6.388], [0.287, 9.986, 6.386], [4.492, 8.036, 7.271], [2.027, 2.975, 5.726], [0.948, 0.635, 9.011], [1.867, 4.512, 7.687], [1.595, 3.348, 13.93], [8.492, 9.686, 24.165], [7.474, 5.804, 18.213], [4.612, 9.679, 25.651], [3.722, 9.872, 18.382], [10.097, 0.922, 21.546], [8.801, 7.726, 19.985], [2.761, 4.346, 17.416], [9.791, 8.15, 18.061], [6.076, 0.843, 19.704], [4.869, 7.931, 21.548], [0.658, 0.924, 25.262], [2.353, 6.09, 20.225], [7.377, 0.937, 23.882], [8.746, 6.152, 21.988], [2.297, 0.977, 16.736], [5.909, 0.932, 25.275], [7.419, 6.224, 20.3], [3.25, 6.17, 24.171], [3.516, 9.729, 22.034], [1.803, 9.672, 25.689], [5.969, 4.231, 19.712], [4.612, 6.174, 25.653], [0.788, 6.327, 21.502], [1.804, 6.169, 25.69], [0.728, 2.704, 21.91], [7.057, 6.186, 25.703], [1.807, 2.671, 25.689], [1.002, 4.336, 19.976], [4.662, 4.43, 23.688], [0.66, 7.923, 25.266], [4.658, 0.927, 23.69], [0.659, 4.422, 25.265], [7.517, 2.68, 20.288], [0.626, 8.596, 19.667], [4.615, 2.682, 25.644], [10.346, 3.861, 17.351], [4.858, 4.354, 21.597], [10.161, 8.044, 21.52], [8.648, 10.361, 15.654], [2.226, 9.76, 20.332], [6.008, 6.047, 21.728], [10.115, 4.492, 21.524], [9.905, 0.936, 23.678], [3.52, 1.015, 20.195], [9.909, 7.931, 23.682], [4.662, 7.922, 23.693], [9.862, 9.686, 25.636], [5.909, 4.432, 25.277], [8.495, 6.186, 24.171], [0.851, 9.717, 21.882], [7.38, 7.934, 23.885], [7.058, 2.683, 25.697], [7.055, 9.683, 25.694], [8.788, 9.632, 21.948], [2.124, 2.658, 20.501], [3.474, 2.701, 22.078], [2.131, 0.922, 23.874], [9.863, 6.18, 25.644], [8.734, 2.782, 21.978], [8.493, 2.686, 24.166], [3.248, 9.673, 24.172], [3.242, 7.949, 20.313], [4.92, 0.861, 21.654], [1.005, 0.999, 20.026], [9.907, 4.434, 23.682], [2.136, 7.921, 23.881], [7.38, 4.439, 23.887], [2.132, 4.422, 23.876], [7.886, 2.865, 18.122], [9.865, 2.682, 25.638], [5.911, 7.929, 25.28], [3.248, 2.674, 24.167], [4.771, 0.766, 18.316], [8.089, 8.732, 14.873], [8.386, 9.584, 18.33], [6.255, 7.893, 20.043], [6.025, 9.702, 21.748], [8.61, 1.004, 20.145], [8.911, 7.831, 16.242], [1.745, 6.606, 18.31], [4.588, 4.501, 18.171], [6.46, 8.592, 15.214], [8.689, 4.418, 19.999], [4.205, 2.446, 18.2], [8.138, 0.738, 17.312], [3.524, 6.069, 21.999], [8.87, 4.727, 13.412], [0.628, 9.246, 16.857], [3.45, 4.291, 20.105], [4.331, 6.153, 18.59], [0.752, 0.447, 16.283], [1.164, 5.243, 17.253], [7.525, 9.554, 20.262], [5.998, 0.573, 17.077], [8.59, 4.535, 17.657], [9.874, 6.04, 17.987], [10.151, 1.324, 17.317], [6.05, 2.609, 21.715], [5.515, 4.484, 16.776], [1.086, 5.852, 15.695], [8.122, 4.504, 15.909]]}, "run_times": ["melt and quench of 2 cells with the learned potential PET-MAD, 64 runs (173 atoms): 3,276 to 6,754 s each on 4 vCPUs (AMD EPYC).", "r²SCAN relaxation, 128 runs (173 atoms): 110 to 1,056 s each on 16 vCPUs (AMD EPYC, Intel Xeon).", "HSE06 single point, 4 runs (173 atoms): 512 to 878 s each on 16 vCPUs (AMD EPYC, Intel Xeon)."]}